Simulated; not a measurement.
{"formula": "Rb4BaPu3O12", "space_group": "R-3", "property": "magnetic ground state among collinear orders", "method": {"name": "r²SCAN+U (U = 1 eV on Pu)", "program": "dft", "known_error": "Our tests don't give its error for the magnetic order of a compound of Np or Pu, and it can choose the wrong order, or give one to a crystal that really has none."}, "notes": ["The moments are spins alone, and a site's is that within a sphere whose radius is about 0.4 of its atom's shortest bond.", "A label such as O1 counts that element's sites, in the structure's order.", "The values with spin–orbit coupling rest on a further run, with no atom moved and the spins started along c. All the others leave it out. A small change in an actinide's spin doesn't show that the coupling matters little.", "The moments on plutonium are the spins alone, without the orbital moment, which opposes the spin and is usually as large or larger. The real moments on plutonium, and their order, may be quite different, or they may vanish."], "caution": "Some of these results are doubtful; see the notes after them.", "structure": {"cell": {"a": 12.497, "c": 7.646}, "sites": [["Rb", "3a", 0, 0, 0], ["Rb", "9e", 0.5, 0, 0], ["Ba", "3b", 0, 0, 0.5], ["Pu", "9d", 0.5, 0, 0.5], ["O", "18f", 0.0108, 0.2559, 0.995], ["O", "18f", 0.0906, 0.1902, 0.6935]], "relaxed_in": "r²SCAN+U (U = 1 eV on Pu)", "starting_structure": "a calculated one from the Alexandria database"}, "values": {"magnetic_order": "ferromagnetic", "kind_of_order_is_decided_in_this_method": true, "net_moment_μB_per_formula_unit": 6.0, "magnetisation_T": 0.2, "site_moments_μB": {"Pu": 1.9, "O1": -0.1, "O2": -0.1}, "with_spin_orbit": {"sizes_of_spin_moments_μB": {"Pu": 1.72}, "net_spin_moment_μB_per_formula_unit": 5.61}, "without_it_on_the_same_k_points": {"sizes_of_spin_moments_μB": {"Pu": 1.9}, "net_spin_moment_μB_per_formula_unit": 6.0}, "list_of_orders": [{"order": "parallel spins", "energy_meV_per_magnetic_atom": 0}, {"order": "spins opposed in 1/3 of the Pu–Pu pairs at 4.42 Å and half at 6.25 Å", "energy_meV_per_magnetic_atom": 1.4}, {"order": "spins opposed in 1/3 of the Pu–Pu pairs at 4.42 Å and 2/3 at 6.25 Å", "energy_meV_per_magnetic_atom": 2.1}, {"order": "spins opposed in 2/3 of the Pu–Pu pairs at 4.42 Å and half at 6.25 Å", "energy_meV_per_magnetic_atom": 3.1}, {"order": "spins opposed in all of the Pu–Pu pairs at 4.42 Å and none at 6.25 Å", "energy_meV_per_magnetic_atom": 5.0}]}, "ground_state": {"method": "r²SCAN+U", "program": "dft", "energy_above_hull_meV_per_atom": 30}, "notes_on_the_results": {"notes": ["By their coarse meshes of k-points, the list's energies can be several meV off.", "The crystal's relaxation began in space group Im-3m with 20 atoms in the primitive cell, and didn't keep that symmetry.", "The pairs that O bridges at over 140° are Pu–O–Pu at 4.42 Å (178°).", "This is the lowest state found from seven collinear starts. The list's distances and energies, per Pu, are from rougher runs with fewer k-points, on the structure relaxed from parallel spins. With the two compared states relaxed and with the full k-points, the best other state lies 1.1 meV per Pu higher. The list leaves out further states, from +3.9 up.", "The electrons with a U may settle in several states, and this is the lowest that a search found in this cell. The orbitals with a U have less symmetry than the starting structure, and the atoms were free to follow. An order of f orbitals can distort a crystal far more here than it really does."]}}